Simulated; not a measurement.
{"formula": "YH2", "space_group": "Fm-3m", "property": "relaxed structure and ground state", "method": {"name": "r²SCAN+D3", "program": "dft", "in_general": "The crystal is relaxed with density functional theory in a plane-wave PAW code, using r²SCAN+D3, with spin. That is r²SCAN, a meta-GGA functional, with the D3(BJ) correction for dispersion forces. DFT starts from a learned potential's guess (PET-MAD or PET-OMat) where that lies near the starting structure, and from the starting structure too where the guess goes far. A few collinear magnetic orders are tried wherever a moment survives, and the relaxation keeps the starting symmetry unless such an order lowers it. All this is at 0 K, for perfectly ordered crystals, without zero-point energy, spin–orbit coupling or a Hubbard U. D3 adds an attraction between pairs of atoms, whose strength goes by their elements and their numbers of neighbours. It is used with Becke–Johnson damping and without its three-body term. D4 has one, but its pair terms differ too, since they depend on charges and have other fitted numbers. In the binding between layers, chains or molecules, that difference outweighed the triples in about half of 38 crystals that we compared. For some elements the pairs' strength can change abruptly with the number of neighbours, which put steps of up to 75 meV per atom in the energies of their measured crystals as we scaled the cells. Such steps turned up with Cr, Mn, Fe, Co, Ni, Ge, Mo, Tc, Ru, Pd, In, Sn, W, Re, Tl and Pb, though seldom with some of them."}, "structure": {"cell": {"a": 5.177}, "sites": [["Y", "4a", 0, 0, 0], ["H", "8c", 0.25, 0.25, 0.25]], "relaxed_in": "r²SCAN+D3", "starting_structure": "a measured one from the Crystallography Open Database", "before_relaxation": {"space_group": "Fm-3m", "cell": {"a": 5.199}, "sites": [["Y", "4a", 0, 0, 0], ["H", "8c", 0.25, 0.25, 0.25]]}}, "values": {"volume_Å3_per_atom": 11.56, "density_g_per_cm3": 4.35, "formation_energy_eV_per_atom": -0.833, "band_gap_eV": 0.0, "magnetic_order": "none"}, "measured": ["Measured at an unlisted temperature: a = 5.199 Å (Wyckoff, Crystal Structures, volume 1, 1963; COD 9009050). The relaxed volume is 1.3% smaller."], "notes_on_the_results": {"notes": ["Relaxed YH₂: space group Fm-3m, 3 atoms in the primitive cell, 11.56 Å³ per atom, 4.35 g/cm³", "Neighbours: Y has 8 H at 2.24 Å and 12 Y at 3.66 Å [YH₈ cube]. H has 4 Y at 2.24 Å.", "Formation energy: −0.833 eV per atom, from hcp Y (space group P6_3/mmc, ferromagnetic in r²SCAN+D3, unlike the real metal; the moments lower it by about 40 meV per atom) and H₂ molecules.", "Magnetism: no moments.", "This is the lowest state found from two collinear starts. On the structure relaxed from parallel spins, rougher runs with fewer k-points give the states these energies in meV per Y: parallel, −3.4; no moments, 0. With each relaxed and with the full k-points, none of them keeps its moments.", "Band gap (r²SCAN+D3): none, so it is a metal. The density of states at the Fermi level, averaged over about 0.1 eV, is 0.21 per eV per atom."]}, "run_times": {"this_calculation": ["The learned potential PET-MAD, first guess at the structure, which DFT may not use (3 atoms): 15 s on 4 vCPUs (Intel Xeon).", "r²SCAN+D3 single point, 4 runs (3 atoms): from 3 s (1,024 k-points, light settings) to 5 s (1,024 k-points, spin-polarised, light settings) on 4 vCPUs, summing to 16 s.", "r²SCAN+D3 relaxation, 2 runs (3 atoms): 6 s (1,024 k-points, 5 steps) and 8 s (18×18×18 k-mesh, 4 steps) on 4 vCPUs.", "r²SCAN+D3 relaxation (3 atoms, 18×18×18 k-mesh, spin-polarised, 5 steps): 4 s on 16 vCPUs (AMD EPYC).", "r²SCAN+D3 single point with band energies (3 atoms, 11×11×11 k-mesh, bands at 199 k-points): 5 s on 4 vCPUs (Intel Xeon).", "s-dftd3, D3 dispersion energies at several volumes (3 atoms): 1 s on 4 vCPUs (Intel Xeon).", "Together these used 4.5 vCPU-minutes."]}}